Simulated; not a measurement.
{"material": "amorphous SiO₂/largely crystalline HfO₂ with an oxide layer of 75% Ac and 25% Eu", "family": "dipole layers between amorphous silica and largely crystalline hafnia", "design": {"dopant": "Eu", "codopant": "Ac", "share": 75}, "added_cations_1e14_per_cm2": {"Ac": 5.44, "Eu": 1.81}, "method": "Learned potentials made this structure. NEP89 quenched the two films, and PET-MAD relaxed them, and then, with every mass set to 25 u, melted the middle of the stack at 5000 K, held it at 3200 K for 4.5 ps, cooled it to 1400 K in 9 ps and then to 100 K, and relaxed it. r²SCAN in VASP at 420 eV (PAW, Γ point, dipole correction) then relaxed it for up to 12 steps, towards 0.12 eV/Å. Atoms tagged 0 stayed where the potentials put them, and those tagged 2 moved as one body. A threshold shift is the vacuum step of a blank, which is the same stack with a layer of HfO₂, less this stack's. The learned potential is poor for open 4f shells, so it melted Y in place of Eu, and only the DFT relaxation tells the two apart. There Eu is trivalent, with its 4f electrons held in the core, so their levels are left out of the gap. Our DFT code has no PAW file of Eu, Gd or Yb with 4f in the core, so VASP calculated these cells. The undoped ones are our DFT code's.", "check_against_measurements": "This method missed its check: for six elements, differences between mean shifts were 0.32 V off, where 0.25 was allowed and predicting no change gives 0.44. That supports a large change's direction, and not its size. The other quantities are unchecked. No measured shift was compared for Ac. No measured shift was compared for Eu.", "limits": "There is no silicon channel, gate metal or fixed charge, and the layer was put at the interface by hand. The potentials have no explicit long-range electrostatics. PET-MAD's energies favour large dipoles more than r²SCAN's do, so it probably exaggerates differences between layers. The slab's free faces can set its gap. The melt's height is fixed by an assumed volume for each oxide, which the added thickness mostly repeats.", "note": "This is one small glass. Its step scatters from glass to glass by 0.6 to 1.2 V, depending on the layer, so only the mean of many is a prediction. A state's shares are of its weight inside VASP's PAW spheres, and another division would give other shares.", "zero_of_the_shifts": "The blank only adds HfO₂ to HfO₂, which should shift nothing, yet its vacuum step lies 0.26 ± 0.05 V from that of the stack with no layer, for an unknown cause. So the zero of these shifts is unsure by about that much, and those from the blank were mostly more negative than the measured ones.", "threshold_shift_of_all_cells_V": {"mean": -0.591, "standard_error": 0.068, "cells": 127, "mean_from_the_stack_with_no_layer": -0.326}, "r2SCAN": {"vacuum_step_hafnia_less_silica_eV": -0.535, "slab_gap_eV": 3.964, "highest_filled_state_shares": {"O": 0.91, "Si": 0.0, "Hf": 0.08, "Eu": 0.0, "Ac": 0.01}, "lowest_empty_state_shares": {"O": 0.19, "Si": 0.0, "Hf": 0.8, "Eu": 0.0, "Ac": 0.0}, "threshold_shift_V": -0.985, "largest_force_left_eV_per_angstrom": 0.172, "dopants": {"Ac": {"effective_coordination_number": 5.35, "oxygen_bond_angstrom": 2.527, "share_of_its_oxygens_on_Si": 0.48, "share_of_its_oxygens_on_Hf": 0.52}, "Eu": {"effective_coordination_number": 4.31, "oxygen_bond_angstrom": 2.249, "share_of_its_oxygens_on_Si": 0.62, "share_of_its_oxygens_on_Hf": 0.38}}, "Si_O_Si_bridges": 42, "oxygens_on_one_Si": 12, "O_O_bonds": 0}, "structure_from_the_learned_potentials": {"cell_angstrom": [10.5, 10.5, 30.0], "elements": "O Si O Si O O O Si O O Si Si O O Si Si O Si O Si O O O O O O Si O O Si Si O Si O O O O O O O O O Si O Si Si Si Si O O O O O O O O Si Si O O O O Si Si O O Si O O O O Si O O Hf O Hf O O O O O O O Hf Hf O Hf O O O O O O O O O O O Hf O Hf O O O Hf Hf O Hf O Hf O O O O Hf O O O O O Hf Hf Hf O Hf O Hf O O O O O Hf Hf O Hf Hf Hf O Hf O Hf O O Eu Ac O O O O O O Ac Eu Ac O O Ac Ac O O O Ac", "tags": "10011010111001110001011000111001110010000001100101111000100010110011111012112111111111122212211122222221211122212221212122211111222121122221112211111111111111111111", "positions_angstrom": [[2.812, 1.031, 19.62], [8.084, 5.656, 6.75], [2.458, 1.23, 7.946], [1.699, 0.561, 12.4], [3.89, 5.994, 10.09], [4.621, 7.228, 5.655], [2.334, 2.941, 10.021], [8.967, 0.831, 7.334], [2.826, 10.254, 15.464], [5.716, 7.982, 10.583], [5.916, 2.065, 14.091], [7.81, 8.662, 6.952], [7.625, 8.585, 8.585], [9.109, 4.905, 10.748], [2.916, 6.191, 11.407], [6.437, 9.052, 9.658], [8.011, 5.58, 8.378], [2.859, 3.557, 5.917], [8.404, 7.239, 6.423], [8.297, 4.476, 12.096], [5.014, 1.647, 7.393], [5.365, 5.892, 15.279], [4.341, 3.149, 11.646], [6.356, 9.006, 6.32], [0.539, 3.223, 8.115], [4.599, 8.04, 8.118], [5.875, 2.764, 11.332], [2.229, 4.721, 11.925], [7.265, 1.926, 14.934], [5.016, 5.669, 6.069], [3.93, 6.607, 8.545], [7.371, 9.889, 10.728], [1.227, 7.39, 9.352], [5.456, 3.614, 14.225], [9.648, 1.973, 6.386], [4.716, 5.544, 7.647], [1.299, 0.524, 10.802], [10.43, 6.488, 9.102], [6.643, 5.344, 5.985], [5.637, 10.237, 8.908], [2.336, 6.854, 8.302], [2.965, 3.714, 7.528], [6.07, 1.26, 8.54], [1.986, 2.236, 12.563], [4.593, 4.446, 15.425], [10.417, 3.417, 6.596], [4.815, 8.59, 6.589], [8.466, 8.873, 11.328], [9.85, 0.458, 8.629], [9.851, 9.614, 11.039], [8.503, 7.355, 10.68], [3.128, 10.365, 12.817], [1.668, 7.119, 10.911], [3.967, 4.629, 5.322], [7.546, 1.38, 7.893], [0.984, 8.976, 9.194], [3.908, 10.175, 14.268], [3.644, 0.997, 6.804], [3.87, 9.921, 6.374], [9.304, 4.615, 6.365], [6.28, 1.71, 12.525], [1.226, 3.705, 5.613], [8.948, 6.111, 9.658], [2.762, 3.242, 11.507], [8.76, 9.914, 6.547], [3.258, 1.998, 5.557], [0.222, 10.233, 9.821], [6.751, 4.55, 19.269], [5.994, 2.188, 9.854], [7.998, 5.699, 13.132], [8.658, 5.105, 17.52], [2.073, 2.758, 8.481], [3.036, 4.242, 15.112], [3.272, 9.243, 22.856], [4.773, 4.023, 19.116], [3.007, 3.317, 18.453], [1.52, 8.129, 23.142], [9.728, 9.27, 18.774], [3.609, 8.755, 19.255], [1.432, 9.297, 21.038], [6.846, 9.747, 18.02], [8.253, 2.874, 20.922], [10.33, 1.134, 19.589], [9.043, 3.279, 12.918], [3.336, 10.09, 20.71], [0.326, 5.082, 20.921], [7.991, 0.282, 20.119], [10.271, 0.216, 24.244], [8.519, 4.314, 24.67], [5.018, 4.313, 24.678], [0.462, 8.589, 15.999], [8.522, 1.508, 24.619], [1.523, 9.568, 24.668], [1.632, 6.362, 20.238], [4.726, 1.098, 14.612], [5.009, 2.931, 21.042], [10.27, 9.244, 22.855], [8.519, 9.566, 24.67], [5.02, 6.756, 24.621], [3.272, 5.463, 24.246], [10.267, 1.466, 22.66], [3.272, 0.213, 24.247], [1.517, 6.758, 24.613], [6.99, 7.319, 19.079], [1.516, 1.509, 24.617], [8.589, 0.328, 17.944], [8.624, 3.789, 19.058], [8.373, 2.275, 17.823], [6.771, 0.214, 24.247], [3.273, 3.994, 22.856], [8.519, 2.878, 23.144], [5.672, 2.116, 18.754], [6.766, 3.995, 22.857], [3.272, 1.467, 22.664], [5.021, 9.564, 24.674], [0.811, 0.157, 15.833], [6.765, 6.717, 22.665], [0.145, 4.142, 19.088], [6.768, 9.245, 22.854], [1.408, 3.313, 21.076], [10.27, 6.716, 22.66], [8.519, 8.129, 23.144], [6.769, 5.463, 24.248], [3.595, 6.872, 20.046], [5.372, 0.019, 20.674], [10.049, 9.979, 20.655], [4.861, 5.408, 20.704], [6.785, 9.142, 20.09], [1.523, 4.316, 24.67], [3.272, 6.717, 22.663], [5.024, 1.507, 24.623], [8.503, 8.452, 21.066], [8.522, 6.755, 24.614], [1.352, 2.407, 19.23], [6.804, 6.061, 20.632], [10.271, 3.992, 22.855], [5.02, 8.127, 23.145], [1.522, 2.878, 23.143], [10.271, 5.464, 24.243], [8.072, 7.246, 15.883], [6.529, 1.769, 20.544], [8.886, 5.539, 20.478], [5.019, 2.876, 23.147], [6.769, 1.469, 22.663], [4.262, 6.088, 18.354], [9.041, 1.224, 13.891], [5.769, 7.638, 16.942], [8.218, 8.789, 12.92], [10.289, 5.366, 14.941], [5.291, 7.9, 21.032], [1.438, 1.231, 17.335], [0.198, 2.069, 14.957], [9.232, 0.118, 16.022], [3.978, 1.349, 17.331], [1.127, 3.861, 14.256], [5.881, 7.276, 12.872], [4.948, 8.967, 14.415], [3.644, 6.749, 12.675], [9.754, 7.152, 17.739], [7.91, 4.508, 15.475], [5.094, 3.75, 16.802], [6.81, 4.055, 11.526], [0.564, 0.023, 13.436], [9.902, 7.562, 14.172]]}, "structure_after_r2SCAN": {"cell_angstrom": [10.5, 10.5, 30.0], "elements": "O Si O Si O O O Si O O Si Si O O Si Si O Si O Si O O O O O O Si O O Si Si O Si O O O O O O O O O Si O Si Si Si Si O O O O O O O O Si Si O O O O Si Si O O Si O O O O Si O O Hf O Hf O O O O O O O Hf Hf O Hf O O O O O O O O O O O Hf O Hf O O O Hf Hf O Hf O Hf O O O O Hf O O O O O Hf Hf Hf O Hf O Hf O O O O O Hf Hf O Hf Hf Hf O Hf O Hf O O Eu Ac O O O O O O Ac Eu Ac O O Ac Ac O O O Ac", "tags": "10011010111001110001011000111001110010000001100101111000100010110011111012112111111111122212211122222221211122212221212122211111222121122221112211111111111111111111", "positions_angstrom": [[3.022, 1.234, 19.446], [8.084, 5.656, 6.75], [2.458, 1.23, 7.946], [1.869, 0.54, 12.307], [3.87, 5.945, 10.06], [4.621, 7.228, 5.655], [2.361, 2.979, 10.002], [8.967, 0.831, 7.334], [2.984, 10.311, 15.289], [5.694, 7.877, 10.454], [6.094, 2.086, 13.983], [7.81, 8.662, 6.952], [7.625, 8.585, 8.585], [9.161, 4.897, 10.702], [2.952, 6.205, 11.402], [6.414, 9.021, 9.645], [8.011, 5.58, 8.378], [2.859, 3.557, 5.917], [8.404, 7.239, 6.423], [8.357, 4.47, 12.059], [5.014, 1.647, 7.393], [5.52, 6.049, 14.984], [4.415, 3.21, 11.605], [6.356, 9.006, 6.32], [0.539, 3.223, 8.115], [4.599, 8.04, 8.118], [5.948, 2.844, 11.273], [2.297, 4.73, 11.95], [7.39, 1.778, 14.855], [5.016, 5.669, 6.069], [3.93, 6.607, 8.545], [7.304, 9.831, 10.765], [1.228, 7.388, 9.353], [5.765, 3.665, 14.141], [9.648, 1.973, 6.386], [4.716, 5.544, 7.647], [1.389, 0.522, 10.728], [10.43, 6.488, 9.102], [6.643, 5.344, 5.985], [5.637, 10.237, 8.908], [2.336, 6.854, 8.302], [2.965, 3.714, 7.528], [6.07, 1.26, 8.54], [2.118, 2.204, 12.502], [4.915, 4.57, 15.295], [10.417, 3.417, 6.596], [4.815, 8.59, 6.589], [8.502, 8.914, 11.326], [9.85, 0.458, 8.629], [9.825, 9.758, 11.012], [8.552, 7.387, 10.684], [3.328, 10.369, 12.634], [1.677, 7.104, 10.902], [3.967, 4.629, 5.322], [7.546, 1.38, 7.893], [0.984, 8.976, 9.194], [4.083, 10.236, 14.107], [3.644, 0.997, 6.804], [3.87, 9.921, 6.374], [9.304, 4.615, 6.365], [6.419, 1.763, 12.405], [1.226, 3.705, 5.613], [8.955, 6.118, 9.66], [2.837, 3.265, 11.481], [8.76, 9.914, 6.547], [3.258, 1.998, 5.557], [0.261, 10.263, 9.8], [7.05, 4.565, 19.207], [6.011, 2.245, 9.798], [8.169, 5.697, 13.105], [8.781, 5.31, 17.445], [2.073, 2.758, 8.481], [3.375, 4.19, 15.12], [3.5, 9.561, 22.568], [5.046, 4.274, 18.795], [3.313, 3.479, 18.188], [1.748, 8.446, 22.854], [9.963, 9.555, 18.506], [3.812, 9.034, 18.85], [1.665, 9.499, 20.76], [7.02, 9.927, 17.831], [8.551, 3.099, 20.723], [10.56, 1.446, 19.365], [9.037, 3.215, 12.815], [3.617, 10.238, 20.431], [0.631, 5.324, 20.628], [8.199, 0.552, 19.825], [10.499, 0.533, 23.956], [8.748, 4.631, 24.382], [5.246, 4.63, 24.39], [0.717, 8.662, 15.885], [8.75, 1.825, 24.331], [1.751, 9.885, 24.38], [1.904, 6.605, 19.892], [4.818, 1.206, 14.435], [5.245, 3.226, 20.782], [10.498, 9.561, 22.567], [8.747, 9.883, 24.382], [5.248, 7.074, 24.333], [3.5, 5.781, 23.958], [10.496, 1.784, 22.372], [3.5, 0.53, 23.959], [1.745, 7.075, 24.325], [7.128, 7.508, 19.02], [1.744, 1.826, 24.329], [8.743, 0.518, 17.7], [8.96, 3.924, 18.848], [8.694, 2.513, 17.486], [6.999, 0.531, 23.959], [3.501, 4.311, 22.568], [8.747, 3.195, 22.856], [5.918, 2.31, 18.482], [6.994, 4.312, 22.569], [3.5, 1.784, 22.376], [5.249, 9.882, 24.386], [1.005, 0.205, 15.691], [6.993, 7.035, 22.377], [0.447, 4.387, 18.801], [6.996, 9.562, 22.566], [1.668, 3.58, 20.8], [10.498, 7.033, 22.372], [8.747, 8.446, 22.856], [6.997, 5.78, 23.96], [3.856, 7.151, 19.701], [5.61, 0.345, 20.405], [10.288, 10.261, 20.371], [5.149, 5.743, 20.38], [6.974, 9.398, 19.89], [1.751, 4.633, 24.382], [3.5, 7.034, 22.375], [5.252, 1.825, 24.335], [8.751, 8.78, 20.808], [8.75, 7.072, 24.326], [1.642, 2.614, 18.956], [7.138, 6.138, 20.424], [10.5, 4.309, 22.567], [5.248, 8.444, 22.857], [1.75, 3.195, 22.855], [10.499, 5.781, 23.955], [8.383, 7.418, 15.788], [6.751, 2.07, 20.269], [9.2, 5.747, 20.223], [5.248, 3.194, 22.859], [6.997, 1.786, 22.375], [4.484, 6.288, 18.049], [9.148, 1.076, 13.683], [6.134, 7.763, 16.683], [8.343, 8.886, 12.923], [10.522, 5.356, 14.959], [5.26, 8.384, 20.804], [1.672, 1.407, 17.121], [0.326, 2.044, 14.778], [9.426, 0.141, 15.849], [4.212, 1.383, 17.166], [1.404, 3.863, 14.302], [6.016, 7.24, 12.786], [5.168, 9.074, 14.278], [3.704, 6.821, 12.624], [10.128, 7.271, 17.627], [8.234, 4.352, 15.437], [5.582, 4.081, 16.692], [6.846, 4.163, 11.444], [0.788, -0.052, 13.357], [10.074, 7.559, 14.089]]}, "run_times": ["melt and quench of 2 cells with the learned potential PET-MAD, 64 runs (164 atoms): 3,180 to 7,196 s each on 4 vCPUs (AMD EPYC).", "r²SCAN relaxation in VASP, 128 runs (164 atoms): 1,221 to 12,076 s each on 16 vCPUs (AMD EPYC, Intel Xeon).", "HSE06 single point in VASP, 4 runs (164 atoms): 1,514 to 2,201 s each on 16 vCPUs (AMD EPYC)."]}